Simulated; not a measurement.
{"formula": "Ca2Rh5Ga2Sn", "space_group": "P4/mbm", "property": "electric field gradients and quadrupole couplings", "method": {"name": "r²SCAN", "program": "dft", "known_error": "In our tests on 74 crystals, 83 quadrupole couplings of various elements lay typically 10% from the measured ones, and within 25% four times in five, though small ones can be far off."}, "notes": ["The gradients are for atoms at rest. Vzz is the tensor's principal value of largest size. A coupling is the size of eQVzz/h, for the isotope's tabulated quadrupole moment Q (Stone, IAEA, INDC(NDS)-0833, 2021). A site's number counts its element's sites in the structure's order.", "Spin–orbit coupling is left out, which can move the gradients at and beside Sn. In our tests it moved some heavy elements' by next to nothing, and Bi's in Bi₂Se₃ by over half."], "caution": "Some of these results are doubtful; see the notes after them.", "values": {"sites": {"Ca": {"Vzz_1e21_V_per_m2": 2.76, "asymmetry": 0.93, "isotope": "43Ca", "quadrupole_coupling_size_MHz": 2.72, "highest_NQR_line_MHz": 0.53}, "Rh1": {"Vzz_1e21_V_per_m2": -3.9, "asymmetry": 0.38}, "Rh2": {"Vzz_1e21_V_per_m2": -3.18, "asymmetry": 0.43}, "Ga": {"Vzz_1e21_V_per_m2": 0.84, "asymmetry": 0.35, "Vzz_axis": "at right angles to c", "isotope": "69Ga", "quadrupole_coupling_size_MHz": 3.46, "highest_NQR_line_MHz": 1.76}, "Sn": {"Vzz_1e21_V_per_m2": 10.8, "asymmetry": 0.0}}}, "structure": {"cell": {"a": 10.184, "c": 3.285}, "sites": [["Ca", "4g", 0.1731, 0.6731, 0], ["Rh", "2c", 0, 0.5, 0.5], ["Rh", "8j", 0.0654, 0.2037, 0.5], ["Ga", "4g", 0.3736, 0.8736, 0], ["Sn", "2a", 0, 0, 0]], "relaxed_in": "r²SCAN", "starting_structure": "a calculated one from the Alexandria database"}, "ground_state": {"method": "r²SCAN", "program": "dft", "energy_above_hull_meV_per_atom": 0, "magnetic_order": "none"}, "notes_on_the_results": {"notes": ["At Ga, a coarser mesh of k-points changes the gradient by 8%.", "By Löwdin's projections, Ga's p orbital along the axis of Vzz holds 0.79 electrons, and the two across it 0.76 each on average. These counts move charge from anions to cations, so they compare only between sites with like neighbours, and to about 0.03 electron. In our tests an imbalance of under 0.2 electron followed the gradient poorly.", "At Ca, Rh1, Rh2 and Sn, a coarser mesh of k-points may change the gradient by up to a quarter, or by 0.04 × 10²¹ V/m² where it is small.", "Where the asymmetry is near 1, Vzz's sign and axis say little."]}, "run_times": {"this_property": ["r²SCAN single point with electric field gradients, 2 runs (20 atoms): 14 s (550 k-points) and 28 s (256 k-points) on 16 vCPUs.", "r²SCAN single point (20 atoms, 256 k-points): 22 s on 16 vCPUs (AMD EPYC).", "Together these used 17 vCPU-minutes."]}}